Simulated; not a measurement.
{"formula": "HoAgSn", "space_group": "P6_3mc", "property": "surface energy and work function", "of": {"face": "(1 0 -1 2)", "terminations": ["half a plane of Ag, with Sn at 0.54 Å and 2 Ho at 0.83 Å beneath it as cut", "half a plane of Ag, with Sn at 1.29 Å beneath it as cut"]}, "method": {"name": "r²SCAN on a slab", "program": "our DFT code", "known_error": "In our r²SCAN tests, work functions were 0.2 eV too low on average and up to 0.7 (37 faces of 16 crystals), and five elements' mean surface energies within 21% of measurement; compounds' are untested."}, "notes": ["The surface stress is rough: in our test on one face of a metal, it went from 0.8 to 1.9 N/m with the mesh and the thickness.", "The cut leaves half of one plane on each side, and a face that ends in a whole plane can have very different values.", "The cut breaks 13.6 Ho–Ag (3.02 to 3.59 Å), 11.7 Ho–Sn (3.16 to 3.40 Å), 7.8 Ag–Sn (2.80 to 2.97 Å) and 3.9 Ho–Ho (3.69 Å) bonds per nm², for the two new faces together.", "The slab's two sides differ, so its energy and stress are their means, and any pair of numbers is in the order of the terminations.", "The slab is bare and stoichiometric. A learned potential (PET-OMat) chose its cut and starting positions, from which r²SCAN relaxed it, with its middle held. A reconstruction may have been missed, and no other thickness was tried.", "The values leave out spin–orbit coupling.", "The remaining notes are on the crystal's structure and ground state.", "Ho is calculated as trivalent, with its 4f electrons held in the core, so their moment and levels are left out. Its PAW file is pslibrary's, regenerated with an added f projector that was set by agreement with VASP.", "The ground state's values with spin–orbit coupling are our DFT code's without it, plus the changes that VASP finds in r²SCAN, since our DFT code can't add it with our PAW files that hold 4f electrons in the core."], "caution": "The crystal's structure or ground state is in some doubt; see the notes after the results.", "values": {"mean_surface_energy_J_per_m2": 1.18, "work_function_eV": [3.7, 4.09], "mean_tensile_surface_stress_averaged_over_directions_N_per_m": 0.8, "outer_atoms_move_out_from_slab_middle_A": [{"Ag": -0.62}, {"Ag": -0.42}]}, "structure": {"cell": {"a": 4.684, "c": 7.384}, "sites": [["Ho", "2a", 0, 0, 0], ["Ag", "2b", "1/3", "2/3", 0.1812], ["Sn", "2b", "1/3", "2/3", 0.7793]], "relaxed_in": "r²SCAN", "starting_structure": "a calculated one from the Materials Project", "slab": {"atoms": 60, "thickness_A": 13.7, "surface_cell": {"a": 9.37, "b": 10.97, "gamma": 90.0}}}, "ground_state": {"method": "r²SCAN", "program": "our DFT code", "energy_above_hull_meV_per_atom": 0, "magnetic_order_without_4f_moments": "none"}, "notes_on_the_results": {"notes": ["Another cut of this face gives 1.16 J/m², as the mean of its two sides.", "The remaining notes are on the crystal's structure and ground state.", "Learned potentials relaxed some other structures of this formula and put them higher, and DFT didn't calculate them, so one may still be lower."]}, "run_times": {"this_property": ["The learned potential PET-OMat, first guess at the structure, which DFT may not use (6 atoms): 12 s on 4 vCPUs (AMD EPYC).", "The learned potential PET-OMat, screening and relaxations of candidate slabs, 3 runs (at most 112 atoms): from 24 s (1 face) to 4.0 min (12 faces) on 16 vCPUs (AMD EPYC), summing to 5.4 min.", "Our DFT code, r²SCAN relaxation in a fixed cell, 6 runs (cell with vacuum): from 15 s (12 atoms, 64 k-points, 4 steps) to 5.0 min (60 atoms, 16 k-points, 6 steps) on 16 vCPUs (AMD EPYC), summing to 11 min.", "Our DFT code, r²SCAN single point, 7 runs: from 34 s (12 atoms, 756 k-points) to 4.2 min (60 atoms, 30 k-points, cell with vacuum) on 16 vCPUs, summing to 11 min.", "Our DFT code, r²SCAN single point, 4 runs: from 21 s (6 atoms, 1,296 k-points) to 85 s (6 atoms, 1,536 k-points) on 4 vCPUs (AMD EPYC), summing to 3.8 min.", "Together these used 7.4 vCPU-hours.", "These runs were for 6 cuts of its faces together."]}}